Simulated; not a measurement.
{"formula": "NaTlMgCl6", "space_group": "P-31c", "property": "refractive index and optical absorption", "method": {"name": "r²SCAN+rVV10 by independent particles, moved to HSE06's gap, without excitons, local fields, phonons or spin–orbit coupling", "program": "dft", "known_error": "In our tests on 54 crystals with direct gaps over 1.2 eV, it missed the refractive index measured below the gap by 3% on average, while Abbe numbers were about a quarter too high, and absorption near the edge was often only half the measured."}, "notes": ["If p, d or f levels of Tl form a band edge, spin–orbit coupling mixes them, which can brighten a weak or forbidden transition, though not one that parity forbids.", "The onsets share the error of HSE06's gap. In our tests on 150 semiconductors to which it gave 1 to 4 eV, HSE06 missed the measured gap by 0.3 eV on average, and was up to about 1 eV too narrow in ionic ones.", "The remaining notes are on the crystal's structure and ground state.", "The gap of a halide in r²SCAN+rVV10 is typically 25 to 35% too narrow, by our tests."], "structure": {"cell": {"a": 6.503, "c": 12.1}, "sites": [["Na", "2b", 0, 0, 0], ["Tl", "2c", "1/3", "2/3", 0.25], ["Mg", "2d", "2/3", "1/3", 0.25], ["Cl", "12i", 0.0121, 0.361, 0.6306]], "relaxed_in": "r²SCAN+rVV10", "starting_structure": "a calculated one from the Alexandria database"}, "values": {"refractive_index_at_long_wavelengths": 1.82, "electronic_permittivity": 3.33, "refractive_index_at_589_nm": 1.88, "refractive_index_at_589_nm_by_polarisation": {"across c": 1.89, "along c": 1.84}, "birefringence_at_long_wavelengths": 0.041, "birefringence_at_589_nm": 0.049, "abbe_number": 21, "onset_of_direct_absorption_at_1_per_μm_eV": 3.77, "onset_above_band_gap_eV": 0.04, "onset_of_direct_absorption_at_10_per_μm_eV": 3.94, "direct_absorption_at_589_nm_per_μm": 0, "efficiency_of_an_ideal_solar_cell_0.5_μm_thick_by_direct_absorption_percent": 0.3}, "ground_state": {"method": "r²SCAN+rVV10", "program": "dft", "energy_above_hull_meV_per_atom": 0, "magnetic_order": "none"}, "notes_on_the_results": {"notes": ["Every transition is moved up by 0.85 eV, which makes the least direct gap 3.74 eV, as in HSE06. That is also its band gap.", "The transition across r²SCAN+rVV10's least direct gap, at Γ, is weak: its Kane energy 2|p|²/m is 0.70 eV, as a mean over polarisations (0.24 across c and 1.6 along c). That is summed over the 3 transitions within about 0.03 eV of the lowest. The first transition at that point whose mean Kane energy is 1 eV or more lies 0.16 eV higher.", "The polarisations' onsets lie close together: their spread, from where one reaches 1 per μm to where all do, is 0.08 eV.", "Up to 11 eV, the mean ε₂, smoothed by 0.1 eV, has peaks of 2.3 at 5.2 eV, 3.7 at 6.3 eV and 5.7 at 9.3 eV."]}, "run_times": {"this_property": ["HSE06 single point with band energies (18 atoms, 32 k-points, bands at 3 k-points): 53 s on 16 vCPUs (Intel Xeon).", "r²SCAN+rVV10 single point with independent-particle optics (18 atoms, 48 k-points, 155 bands, k·p interpolation between the k-points): 90 s on 4 vCPUs (Intel Xeon).", "r²SCAN+rVV10 single point with independent-particle optics (18 atoms, 48 k-points, 1 k-point for the optics, 36 empty bands): 35 s on 4 vCPUs (Intel Xeon).", "Together these used 22 vCPU-minutes."]}}